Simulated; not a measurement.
{"formula": "Cs2AgBiCl6", "space_group": "Fm-3m", "property": "the elastic constants, and the bulk, shear and Young's moduli", "method": {"name": "small strains, starting from the crystal as relaxed in LDA", "program": "our DFT code", "run_in": "LDA", "as_run": ["Our DFT code strained the relaxed crystal, in LDA."], "in_general": "The cell is strained slightly along each independent direction, its atoms are relaxed, and the elastic constants are read from the stresses, in the ground state's own method and magnetic order. The moduli are Hill's means for a dense polycrystal at 0 K. They say how a perfect crystal gives at first, and nothing of when it yields or breaks. Our DFT code, VASP or ABINIT gives the forces and stresses, and our own scripts fit the constants to them. Outside our DFT code they also relax the atoms, and they correct VASP's stress for its cutoff."}, "notes": ["Our DFT code strained the relaxed crystal, in LDA."], "values": {"bulk_modulus_in_GPa": 38, "shear_modulus_in_GPa": 12, "Young's_modulus_in_GPa": 33}, "structure": {"cell": {"a": 10.487}, "sites": [["Cs", "8c", 0.25, 0.25, 0.25], ["Ag", "4a", 0, 0, 0], ["Bi", "4b", 0.5, 0.5, 0.5], ["Cl", "24e", 0.2456, 0, 0]], "relaxed_in": "LDA", "starting_structure": "a measured one from the Crystallography Open Database"}, "notes_on_the_results": {"notes": ["Elastic constants in GPa (atoms relaxed under strains of about 1%): C₁₁ = 64.6, C₁₂ = 24.4, C₄₄ = 8.5.", "A polycrystal, by Hill's mean: bulk modulus 37.8 GPa, shear modulus 12.1 GPa, Young's modulus 32.9 GPa, Poisson's ratio 0.35."]}, "run_times": {"this_calculation": ["Our DFT code, LDA relaxation in a fixed cell for the elastic constants, 2 runs (10 atoms, 4×4×4 k-mesh): 23 s (4 steps) and 30 s (5 steps) on 4 vCPUs (Intel Xeon)."]}}